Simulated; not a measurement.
{"formula": "CdZnO2", "space_group": "Pna2_1", "property": "dielectric response", "method": {"name": "r²SCAN perturbation theory, at 0 K", "program": "dft", "known_error": "In our tests against measurements, in r²SCAN, electronic permittivities of main-group and closed-shell compounds were typically 4% too high (65 crystals), and static ones under 20 were 4% off (85, mostly measured at room temperature)."}, "notes": ["In our tests on crystals that have gaps under 1.5 eV and no Pb or Bi, the electronic permittivity was up to 40% off.", "The indices and the reflectance, at normal incidence, hold well below the gap and above the vibrations, and the polarisability is by Clausius and Mossotti's relation. A single permittivity is a mean over directions, and the single index and the reflectance follow from the mean electronic permittivity. The principal indices are listed lowest first, and the birefringence is their spread.", "Tensors have x along a and y in the plane of a and b, and a Born tensor is that of the atom at its site's listed position, with a row for each direction of the field. An element's sites are numbered in the structure's order.", "The listed frequencies are harmonic, at Γ and transverse, with each degenerate set given once. Stability away from Γ wasn't calculated.", "The static permittivity is for a cell that keeps its shape, so it leaves out any part from a piezoelectric strain.", "The remaining notes are on the crystal's structure and ground state.", "The gap of an oxide of Zn, Cd, In or tetravalent Sn in r²SCAN is often half the real one."], "caution": "Some of these results are doubtful; see the notes after them.", "values": {"static_permittivity": 11.1, "electronic_permittivity": 5.83, "ionic_permittivity": 5.23, "refractive_index": 2.41, "principal_refractive_indices": [2.393, 2.414, 2.433], "birefringence": 0.04, "reflectance_below_the_gap": 0.172, "electronic_polarisability_Å3_per_formula_unit": 8.15, "static_permittivity_tensor": [[10.8, 0, 0], [0, 10.7, 0], [0, 0, 11.6]], "electronic_permittivity_tensor": [[5.83, 0, 0], [0, 5.92, 0], [0, 0, 5.73]], "born_charges_e": [{"site": "Cd", "mean": 2.3, "tensor": [[2.28, -0.06, -0.02], [0.04, 2.3, -0.06], [0.03, 0.04, 2.34]]}, {"site": "Zn", "mean": 2.18, "tensor": [[2.2, 0.05, 0.03], [-0.07, 2.2, 0.07], [-0.03, -0.05, 2.15]]}, {"site": "O1", "mean": -2.23, "tensor": [[-2.19, -0.02, 0.03], [-0.02, -2.26, 0.04], [0.03, 0.05, -2.23]]}, {"site": "O2", "mean": -2.26, "tensor": [[-2.28, 0.02, 0], [0.04, -2.24, -0.02], [-0.01, -0.03, -2.25]]}], "infrared_active_frequencies_cm-1": [61, 64, 88, 92, 93, 114, 115, 134, 138, 147, 184, 210, 211, 222, 225, 333, 361, 371, 376, 379, 400, 404, 410, 422, 452, 463, 471, 473, 489, 491, 497, 536, 536], "permittivity_that_each_adds": [0.0, 0.0, 0.0, 0.0, 0.01, 0.0, 0.0, 0.03, 0.08, 0.01, 0.0, 0.02, 0.03, 0.0, 0.0, 1.71, 1.51, 1.3, 0.03, 0.02, 0.06, 0.16, 0.08, 0.07, 0.02, 0.0, 0.02, 0.01, 0.01, 0.02, 0.03, 0.0, 0.0], "other_optical_frequencies_cm-1": [65, 83, 107, 129, 189, 208, 352, 398, 424, 457, 498, 525], "highest_polar_longitudinal_frequency_cm-1": 538}, "structure": {"cell": {"a": 5.896, "b": 6.891, "c": 5.452}, "sites": [["Cd", "4a", 0.0898, 0.1229, 0], ["Zn", "4a", 0.0765, 0.6266, 0.0028], ["O", "4a", 0.0614, 0.6076, 0.3634], ["O", "4a", 0.1004, 0.1423, 0.4069]], "relaxed_in": "r²SCAN", "starting_structure": "a calculated one from the Alexandria database"}, "ground_state": {"method": "r²SCAN", "program": "dft", "energy_above_hull_meV_per_atom": 41, "magnetic_order": "none"}, "notes_on_the_results": {"notes": ["The k-mesh may be coarse for the vibrations. It wasn't refined further, since a small error in their forces would change the static permittivity by under 4%.", "The least direct gap is only 0.48 eV in r²SCAN, whose gaps are usually too narrow, so the electronic permittivity and the figures that follow from it may be too large. In our tests r²SCAN's ε∞ was 7% above measurement in GaAs, but 29% in Cu₂O, whose band edge has d states.", "Of the 5.23 that the ions add to the mean permittivity, 1.71 comes from the vibration at 333 cm⁻¹ (kinetic energy 85% O), 1.51 from that at 361 cm⁻¹ (85% O) and 1.30 from that at 371 cm⁻¹ (85% O). The polar vibrations' mean frequency, weighted by what each adds and taken over inverse squares, is 340 cm⁻¹. That leaves out those under 138 cm⁻¹, which together add only 0.04.", "The lowest optical vibration's kinetic energy is 65% Cd, 24% Zn and 11% O, and the highest one's 100% O.", "The remaining notes are on the crystal's structure and ground state.", "Learned potentials relaxed some other structures of this formula and put them higher, and DFT didn't calculate them, so one may still be lower."]}, "run_times": {"this_property": ["r²SCAN DFPT Γ-point phonons, permittivity and Born charges with their ground state (16 atoms, 160 k-points, further k-points of its own for the field's response): 6.5 min on 16 vCPUs (AMD EPYC)."]}}